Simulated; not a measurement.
{"material": "amorphous SiO₂/largely crystalline HfO₂ with an oxide layer of 50% Gd and 50% Y", "family": "dipole layers between amorphous silica and largely crystalline hafnia", "design": {"dopant": "Y", "codopant": "Gd", "share": 50}, "added_cations_1e14_per_cm2": {"Gd": 3.63, "Y": 3.63}, "method": "Learned potentials made this structure. NEP89 quenched the two films, and PET-MAD relaxed them, and then, with every mass set to 25 u, melted the middle of the stack at 5000 K, held it at 3200 K for 4.5 ps, cooled it to 1400 K in 9 ps and then to 100 K, and relaxed it. r²SCAN in VASP at 420 eV (PAW, Γ point, dipole correction) then relaxed it for up to 12 steps, towards 0.12 eV/Å. Atoms tagged 0 stayed where the potentials put them, and those tagged 2 moved as one body. A threshold shift is the vacuum step of a blank, which is the same stack with a layer of HfO₂, less this stack's. The learned potential is poor for open 4f shells, so it melted Y in place of Gd, and only the DFT relaxation tells the two apart. There Gd is trivalent, with its 4f electrons held in the core, so their levels are left out of the gap. Our DFT code has no PAW file of Eu, Gd or Yb with 4f in the core, so VASP calculated these cells. The undoped ones are our DFT code's.", "check_against_measurements": "This method missed its check: for six elements, differences between mean shifts were 0.32 V off, where 0.25 was allowed and predicting no change gives 0.44. That supports a large change's direction, and not its size. The other quantities are unchecked. Measured with Gd alone, in other stacks: about −0.35 V from a cap of unknown dose, though +0.11 V without the gate's silicon overlayer (Caraveo-Frescas et al., Applied Physics Letters, 2012). Measured with Y alone, in other stacks: −0.14 V for 0.1 nm of its oxide, and −0.22 V for 0.7 nm (Zheng et al., IEEE Transactions on Electron Devices, 2022).", "limits": "There is no silicon channel, gate metal or fixed charge, and the layer was put at the interface by hand. The potentials have no explicit long-range electrostatics. PET-MAD's energies favour large dipoles more than r²SCAN's do, so it probably exaggerates differences between layers. The slab's free faces can set its gap. The melt's height is fixed by an assumed volume for each oxide, which the added thickness mostly repeats.", "note": "This is one small glass. Its step scatters from glass to glass by 0.6 to 1.2 V, depending on the layer, so only the mean of many is a prediction. A state's shares are of its weight inside VASP's PAW spheres, and another division would give other shares.", "zero_of_the_shifts": "The blank only adds HfO₂ to HfO₂, which should shift nothing, yet its vacuum step lies 0.26 ± 0.05 V from that of the stack with no layer, for an unknown cause. So the zero of these shifts is unsure by about that much, and those from the blank were mostly more negative than the measured ones.", "threshold_shift_of_all_cells_V": {"mean": -0.5, "standard_error": 0.072, "cells": 128, "mean_from_the_stack_with_no_layer": -0.236}, "r2SCAN": {"vacuum_step_hafnia_less_silica_eV": 0.071, "slab_gap_eV": 4.092, "highest_filled_state_shares": {"Si": 0.0, "O": 0.88, "Hf": 0.04, "Y": 0.01, "Gd": 0.07}, "lowest_empty_state_shares": {"Si": 0.3, "O": 0.52, "Hf": 0.03, "Y": 0.02, "Gd": 0.13}, "threshold_shift_V": -1.58, "largest_force_left_eV_per_angstrom": 0.503, "dopants": {"Gd": {"effective_coordination_number": 4.71, "oxygen_bond_angstrom": 2.252, "share_of_its_oxygens_on_Si": 0.28, "share_of_its_oxygens_on_Hf": 0.78}, "Y": {"effective_coordination_number": 5.29, "oxygen_bond_angstrom": 2.261, "share_of_its_oxygens_on_Si": 0.1, "share_of_its_oxygens_on_Hf": 0.8}}, "Si_O_Si_bridges": 44, "oxygens_on_one_Si": 8, "O_O_bonds": 0}, "structure_from_the_learned_potentials": {"cell_angstrom": [10.5, 10.5, 30.0], "elements": "Si O O O O O O Si O Si O O Si O Si Si O O O O O O O Si O Si Si Si O Si O O Si O Si O O O Si Si O O O O O O Si Si O O O O O O Si Si O O O O O Si Si O O O O Si O Si O Si O Hf Hf O Hf Hf Hf O O Hf Hf O O Hf Hf O Hf O O O O O O O Hf O Hf Hf O O O Hf O O O O O O Hf O O Hf O O O Hf O O O Hf O O O Hf O Hf O O O O O O O Hf Hf O Hf Hf O O O O O Y O Y O O Y O Gd O Gd O Gd Y Gd O O O O O", "tags": "00010101010100010110011010101001110000010110100111100011001011001011111012222121222122121121212221111221221122111111122222211221112121211221211111111111111111111111", "positions_angstrom": [[4.192, 7.309, 6.598], [10.113, 2.678, 7.274], [5.676, 0.878, 5.476], [4.882, 6.136, 10.481], [7.445, 2.252, 6.981], [0.647, 8.555, 10.293], [2.158, 2.069, 6.752], [4.137, 8.938, 13.446], [2.629, 6.923, 6.37], [1.365, 2.255, 12.869], [1.363, 6.406, 8.698], [2.604, 7.205, 10.9], [7.486, 5.762, 8.932], [6.693, 7.176, 8.819], [5.198, 10.013, 6.295], [8.317, 0.314, 10.139], [8.448, 8.192, 6.731], [7.922, 5.452, 10.469], [8.843, 7.828, 11.36], [10.499, 6.681, 6.33], [5.989, 3.708, 5.608], [3.625, 3.202, 10.697], [0.114, 5.993, 10.837], [3.377, 1.341, 7.548], [4.311, 2.19, 16.67], [1.363, 6.176, 7.07], [6.604, 3.054, 13.687], [5.959, 2.256, 6.358], [5.45, 3.682, 12.686], [1.162, 3.162, 7.434], [6.44, 9.789, 7.316], [9.127, 5.65, 12.838], [1.169, 6.995, 10.166], [9.573, 10.468, 11.101], [8.837, 1.728, 7.578], [5.156, 6.067, 6.238], [8.263, 9.516, 9.134], [6.666, 4.734, 7.978], [5.213, 7.354, 9.436], [9.406, 4.249, 13.64], [4.788, 8.552, 5.691], [4.5, 0.818, 11.461], [4.325, 7.37, 12.984], [4.737, 2.256, 7.458], [7.057, 0.472, 11.125], [1.644, 3.34, 8.989], [6.424, 5.077, 6.384], [5.853, 0.476, 12.239], [6.318, 1.443, 13.512], [1.279, 1.08, 13.95], [0.245, 3.411, 13.12], [8.926, 6.031, 8.248], [8.643, 1.626, 9.186], [3.774, 10.405, 6.964], [3.906, 3.657, 12.25], [9.078, 6.218, 11.348], [4.245, 7.67, 8.195], [7.83, 5.786, 5.883], [5.028, 8.685, 10.315], [1.404, 4.589, 6.747], [0.093, 8.943, 12.953], [10.022, 8.963, 11.474], [8.938, 6.659, 6.738], [8.978, 0.225, 6.966], [1.476, 1.812, 11.267], [2.813, 1.052, 9.045], [9.461, 4.783, 15.155], [2.396, 2.401, 10.058], [2.886, 2.834, 13.248], [3.846, 6.501, 11.714], [3.502, 9.311, 14.877], [8.029, 9.513, 7.524], [8.181, 6.856, 16.972], [9.528, 1.394, 24.098], [4.28, 9.227, 22.997], [0.782, 7.788, 24.521], [6.029, 1.392, 24.098], [2.351, 6.529, 16.302], [9.528, 6.643, 24.097], [2.461, 9.614, 18.793], [2.53, 8.111, 22.704], [7.778, 9.23, 23.0], [2.53, 6.64, 24.094], [2.459, 4.685, 15.796], [0.776, 5.348, 24.463], [0.779, 3.977, 22.995], [9.485, 5.377, 20.395], [7.774, 5.35, 24.47], [2.612, 0.498, 20.359], [0.492, 6.631, 20.198], [7.78, 2.542, 24.524], [0.77, 1.355, 20.618], [6.03, 2.863, 22.709], [9.45, 1.468, 18.888], [7.78, 7.792, 24.524], [4.279, 7.789, 24.523], [7.778, 3.98, 22.998], [7.854, 10.151, 16.646], [0.984, 8.273, 19.151], [5.985, 0.336, 20.364], [8.008, 6.636, 20.083], [2.529, 2.86, 22.703], [4.277, 2.539, 24.522], [1.478, 9.49, 14.308], [7.774, 0.101, 24.472], [9.517, 0.141, 22.513], [6.42, 4.339, 18.643], [0.575, 1.975, 16.776], [0.782, 2.539, 24.522], [2.525, 0.136, 22.512], [2.38, 5.447, 20.36], [0.753, 4.181, 20.867], [3.856, 7.485, 17.083], [4.213, 8.423, 18.801], [4.318, 4.608, 20.7], [2.582, 1.748, 18.792], [6.17, 1.698, 18.722], [0.78, 9.227, 22.996], [9.528, 8.115, 22.709], [6.024, 0.14, 22.512], [0.776, 0.098, 24.465], [4.279, 3.978, 22.995], [2.526, 5.386, 22.511], [7.771, 9.43, 20.72], [0.748, 7.119, 17.399], [6.03, 6.64, 24.097], [6.023, 5.389, 22.511], [6.213, 5.522, 20.295], [0.693, 9.331, 20.882], [9.775, 9.442, 18.613], [4.28, 0.098, 24.468], [0.102, 9.689, 15.811], [6.03, 8.113, 22.709], [2.812, 7.247, 19.707], [9.517, 5.39, 22.512], [7.826, 2.75, 19.21], [9.544, 0.181, 20.45], [9.529, 2.864, 22.709], [2.529, 1.391, 24.095], [9.579, 0.572, 17.036], [4.279, 5.347, 24.467], [5.644, 7.112, 19.316], [7.771, 4.138, 20.885], [9.313, 4.251, 18.704], [6.494, 3.485, 15.22], [9.803, 7.57, 15.786], [2.437, 4.448, 18.683], [7.582, 8.313, 18.612], [5.577, 9.603, 13.096], [3.3, 5.141, 12.334], [4.299, 3.013, 18.799], [4.367, 1.571, 20.605], [2.432, 2.587, 15.773], [2.817, 9.424, 12.564], [6.294, 1.271, 16.497], [4.3, 9.486, 20.808], [3.287, 9.786, 10.54], [7.914, 4.617, 16.698], [0.776, 2.852, 18.902], [5.805, 9.686, 18.601], [7.771, 1.441, 20.731], [8.113, 2.367, 17.036], [1.39, 7.475, 14.826], [8.132, 3.327, 13.193]]}, "structure_after_r2SCAN": {"cell_angstrom": [10.5, 10.5, 30.0], "elements": "Si O O O O O O Si O Si O O Si O Si Si O O O O O O O Si O Si Si Si O Si O O Si O Si O O O Si Si O O O O O O Si Si O O O O O O Si Si O O O O O Si Si O O O O Si O Si O Si O Hf Hf O Hf Hf Hf O O Hf Hf O O Hf Hf O Hf O O O O O O O Hf O Hf Hf O O O Hf O O O O O O Hf O O Hf O O O Hf O O O Hf O O O Hf O Hf O O O O O O O Hf Hf O Hf Hf O O O O O Y O Y O O Y O Gd O Gd O Gd Y Gd O O O O O", "tags": "00010101010100010110011010101001110000010110100111100011001011001011111012222121222122121121212221111221221122111111122222211221112121211221211111111111111111111111", "positions_angstrom": [[4.192, 7.309, 6.598], [10.113, 2.678, 7.274], [5.676, 0.878, 5.476], [4.876, 6.056, 10.378], [7.445, 2.252, 6.981], [0.628, 8.437, 10.306], [2.158, 2.069, 6.752], [4.311, 8.641, 13.413], [2.629, 6.923, 6.37], [1.435, 1.912, 12.844], [1.363, 6.406, 8.698], [2.587, 7.018, 10.94], [7.486, 5.762, 8.932], [6.693, 7.176, 8.819], [5.198, 10.013, 6.295], [8.316, 0.301, 10.148], [8.448, 8.192, 6.731], [7.908, 5.383, 10.453], [8.859, 7.664, 11.444], [10.499, 6.681, 6.33], [5.989, 3.708, 5.608], [3.62, 3.092, 10.639], [0.09, 5.856, 10.808], [3.377, 1.341, 7.548], [4.41, 1.064, 16.554], [1.363, 6.176, 7.07], [6.624, 2.825, 13.56], [5.959, 2.256, 6.358], [5.476, 3.472, 12.56], [1.162, 3.162, 7.434], [6.44, 9.789, 7.316], [9.169, 5.318, 12.82], [1.156, 6.88, 10.202], [9.531, 10.352, 11.131], [8.837, 1.728, 7.578], [5.156, 6.067, 6.238], [8.263, 9.516, 9.134], [6.666, 4.734, 7.978], [5.213, 7.354, 9.436], [9.419, 3.822, 13.498], [4.788, 8.552, 5.691], [4.464, 0.657, 11.47], [4.491, 7.106, 12.885], [4.737, 2.256, 7.458], [7.011, 0.42, 11.049], [1.644, 3.34, 8.989], [6.424, 5.077, 6.384], [5.85, 0.308, 12.195], [6.28, 1.238, 13.453], [1.414, 0.694, 13.888], [0.265, 3.025, 12.955], [8.926, 6.031, 8.248], [8.643, 1.626, 9.186], [3.774, 10.405, 6.964], [3.92, 3.44, 12.216], [9.08, 6.042, 11.398], [4.245, 7.67, 8.195], [7.83, 5.786, 5.883], [5.004, 8.653, 10.333], [1.404, 4.589, 6.747], [0.183, 8.83, 12.915], [10.007, 8.844, 11.496], [8.938, 6.659, 6.738], [8.978, 0.225, 6.966], [1.527, 1.547, 11.196], [2.813, 1.052, 9.045], [9.492, 4.096, 15.067], [2.36, 2.33, 10.041], [2.938, 2.535, 13.151], [3.871, 6.288, 11.658], [3.76, 8.879, 14.91], [8.029, 9.513, 7.524], [8.24, 5.715, 17.001], [9.559, -0.13, 23.932], [4.312, 7.704, 22.831], [0.813, 6.264, 24.355], [6.06, -0.132, 23.932], [2.404, 5.802, 15.852], [9.559, 5.12, 23.931], [2.501, 8.144, 18.674], [2.561, 6.587, 22.538], [7.809, 7.706, 22.834], [2.561, 5.116, 23.928], [2.474, 3.94, 15.545], [0.807, 3.824, 24.297], [0.81, 2.453, 22.829], [9.512, 3.896, 20.273], [7.805, 3.826, 24.304], [2.614, -1.002, 20.214], [0.491, 5.08, 19.837], [7.811, 1.018, 24.358], [0.738, -0.163, 20.433], [6.061, 1.339, 22.542], [9.422, -0.018, 18.559], [7.812, 6.268, 24.358], [4.31, 6.265, 24.357], [7.809, 2.456, 22.832], [8.163, 8.764, 16.222], [0.992, 6.819, 19.01], [6.011, -1.098, 20.26], [8.002, 5.119, 20.085], [2.56, 1.336, 22.537], [4.308, 1.015, 24.356], [1.607, 8.924, 14.292], [7.806, -1.423, 24.306], [9.548, -1.383, 22.347], [6.428, 2.926, 18.554], [0.507, 1.159, 16.6], [0.813, 1.015, 24.356], [2.556, -1.388, 22.346], [2.414, 3.982, 20.181], [0.788, 2.736, 20.722], [3.966, 6.426, 16.827], [4.242, 6.991, 18.682], [4.323, 3.13, 20.563], [2.618, 0.252, 18.656], [6.157, 0.256, 18.631], [0.811, 7.703, 22.83], [9.559, 6.591, 22.543], [6.056, -1.384, 22.346], [0.807, -1.426, 24.299], [4.31, 2.454, 22.829], [2.557, 3.862, 22.345], [7.756, 7.971, 20.656], [0.885, 6.175, 17.068], [6.061, 5.117, 23.931], [6.054, 3.865, 22.345], [6.22, 4.05, 20.196], [0.755, 7.851, 20.742], [9.704, 7.787, 18.617], [4.311, -1.426, 24.302], [0.354, 9.012, 15.809], [6.061, 6.59, 22.543], [2.847, 5.753, 19.499], [9.548, 3.866, 22.346], [7.811, 1.35, 19.013], [9.561, -1.315, 20.241], [9.56, 1.341, 22.543], [2.56, -0.133, 23.929], [9.48, -0.161, 16.597], [4.31, 3.823, 24.301], [5.638, 5.668, 19.252], [7.794, 2.619, 20.733], [9.282, 2.811, 18.573], [6.566, 3.439, 15.006], [9.607, 7.019, 15.954], [2.512, 2.954, 18.507], [7.583, 6.817, 18.75], [5.692, 9.387, 13.013], [3.328, 4.941, 12.323], [4.333, 1.578, 18.749], [4.377, 0.066, 20.504], [2.509, 1.858, 15.782], [2.96, 9.143, 12.614], [6.025, -0.504, 16.57], [4.367, 7.998, 20.632], [3.175, 9.689, 10.571], [7.991, 3.605, 16.572], [0.805, 1.429, 18.829], [5.848, 8.306, 18.371], [7.849, -0.044, 20.482], [7.841, 1.048, 16.7], [1.512, 6.968, 14.484], [8.138, 2.969, 12.961]]}, "run_times": ["melt and quench of 2 cells with the learned potential PET-MAD, 64 runs (164 atoms): 1,919 to 4,267 s each on 4 vCPUs (AMD EPYC, Intel Xeon).", "r²SCAN relaxation in VASP, 128 runs (164 atoms): 941 to 3,904 s each on 16 vCPUs (AMD EPYC, Intel Xeon).", "HSE06 single point in VASP, 4 runs (164 atoms): 1,253 to 2,311 s each on 16 vCPUs (AMD EPYC, Intel Xeon)."]}